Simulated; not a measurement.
{"formula": "BaSr2IrO5", "space_group": "Immm", "property": "Mössbauer parameters", "of": {"nucleus": "193Ir"}, "method": {"name": "r²SCAN", "program": "dft", "known_error": "These runs use the DFT code's usual PAW data, as the ground state did."}, "notes": ["The hyperfine field rests on the calculated magnetic order, leaves out its orbital and dipolar parts, which can be as large, and isn't given as a value. It has hardly been tested at this nucleus, and may be several times off.", "Spin–orbit coupling is left out, which can move the gradients at and beside Ir. In our tests it moved some heavy elements' by next to nothing, and Bi's in Bi₂Se₃ by over half.", "The gradients are those of the magnetic state, whose order, uneven filling of the orbitals or slight distortion can give a site a gradient or an asymmetry that the structure's symmetry forbids.", "The gradient at Ir depends on how its open d shell is filled, which spin–orbit coupling, left out here, can change. In our tests on four salts of Fe with nearly degenerate d orbitals, the splittings were mostly 1.6 to 3 times too large.", "The remaining notes are on the crystal's structure and ground state.", "The magnetic orders were compared without spin–orbit coupling, which is strong on Ir, and can change which is lowest.", "r²SCAN can choose the wrong magnetic order, or give one to a crystal that really has none."], "caution": "The crystal's structure or ground state is in some doubt; see the notes after the results.", "structure": {"cell": {"a": 3.839, "b": 6.001, "c": 11.876}, "sites": [["Ba", "2a", 0, 0, 0], ["Sr", "4j", 0.5, 0, 0.2857], ["Ir", "2c", 0.5, 0.5, 0], ["O", "2d", 0.5, 0, 0.5], ["O", "8l", 0, 0.2355, 0.3722]], "relaxed_in": "r²SCAN", "starting_structure": "a calculated one, made by putting other elements into a structure from the Materials Project or the Crystallography Open Database and relaxing it with the learned potential PET-OMat"}, "values": {"sites": {"Ir": {"isomer_shift_mm_per_s": -1.06, "quadrupole_splitting_mm_per_s": 2.69, "Vzz_1e21_V_per_m2": 17.4, "asymmetry": 0.16, "Vzz_axis": "along a (towards a neighbouring O)", "contact_hyperfine_field_T": null}}}, "ground_state": {"method": "r²SCAN", "program": "dft", "energy_above_hull_meV_per_atom": 6, "magnetic_order": "antiferromagnetic"}, "notes_on_the_results": {"notes": ["The parameters are for atoms at rest. Velocities are for the γ ray of 73 keV. The splitting has the sign of eQVzz, for the ground level's tabulated quadrupole moment Q of +751 mb (Stone, IAEA, INDC(NDS)-0833, 2021).", "At Ir the calculation gives a contact hyperfine field of size 22.9 T.", "By Löwdin's projections in the DFT code, Ir's d orbitals hold 7.05 electrons, and dxy + dx²−y² − (dxz + dyz)/2 − dz² is +0.37, with z along the axis of Vzz. These counts move charge from anions to cations, so they compare only between sites with like neighbours, and to about 0.03 electron. A positive imbalance makes Vzz more positive, but uneven p orbitals, which aren't counted, often outweigh it.", "The isomer shift is against Ir metal, from the density at the nucleus by a straight line that is fitted to the measured shifts of 7 sites. So few sites make the known error itself unsure, and five of them are complex ions, which we calculated in salts of our own choice.", "The remaining notes are on the crystal's structure and ground state.", "In its magnetic order, a distortion shifts atoms by up to 0.01 Å, which is averaged out in the structure that is given.", "Without a U, the gap in r²SCAN of a compound with moments on an open d shell can be several times too narrow."]}, "run_times": {"this_property": ["r²SCAN single point with electric field gradients (36 atoms, 80 k-points, spin-polarised): 60 s on 16 vCPUs (Intel Xeon).", "r²SCAN single point (36 atoms, 80 k-points, spin-polarised): 85 s on 16 vCPUs (AMD EPYC).", "Together these used 39 vCPU-minutes."]}}